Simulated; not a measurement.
{"formula": "PdPt2Ag", "space_group": "R-3m", "property": "plasma frequency and Fermi velocity", "method": {"name": "r²SCAN", "program": "The DFT code and BoltzTraP2 26.3.1", "known_error": "In our tests on 28 metals, its plasma frequencies missed the measured ones by 13% in the median and were mostly too high, most of all in the magnets Fe and FeSn, at 1.7 and 2.6 times the measured."}, "notes": ["BoltzTraP2 interpolated the bands from 1064 irreducible k-points. The sums over the Fermi surface are at 300 K, without spin–orbit coupling. The plasma frequency is Drude's, unscreened. All electrons are taken to have one mean free path λ, which isn't calculated. Correlations that make electrons heavier are left out.", "These are the figures of the magnetic order that is given, and can change much with that order.", "The remaining notes are on the crystal's structure and ground state.", "r²SCAN can give a metal moments that are too large, or that the real one lacks, and can choose the wrong order."], "caution": "The crystal's structure or ground state is in some doubt; see the notes after the results.", "structure": {"cell": {"a": 2.767, "c": 28.184}, "sites": [["Pd", "3a", 0, 0, 0], ["Pt", "6c", 0, 0, 0.2515], ["Ag", "3b", 0, 0, 0.5]], "relaxed_in": "r²SCAN", "starting_structure": "a calculated one from the Alexandria database"}, "values": {"plasma_frequency_eV": 6.39, "rms_fermi_velocity_1e5_m_per_s": 5.26, "resistivity_times_mean_free_path_1e-16_ohm_m2": 7.41, "lowest_plasma_frequency_eV": 3.94, "highest_plasma_frequency_eV": 7.32, "resistivity_times_mean_free_path_along_best_axis_1e-16_ohm_m2": 5.81, "resistivity_times_mean_free_path_along_worst_axis_1e-16_ohm_m2": 16.5, "spin_polarisation_of_current_percent": 4}, "ground_state": {"method": "r²SCAN", "program": "dft", "energy_above_hull_meV_per_atom": 15, "magnetic_order": "ferromagnetic", "kind_of_order_is_decided_in_this_method": false}, "notes_on_the_results": {"notes": ["The plasma frequency is 7.32 eV in the ab plane and 3.94 along c, with a root mean square of 6.39.", "The resistivity times λ is 5.81 × 10⁻¹⁶ Ω m² in the ab plane and 16.5 along c, with a harmonic mean of 7.41.", "The mean plasma frequency is 4.60 eV for the majority spin and 4.44 eV for the minority spin, which add in squares. In these sums the two spins have 0.24 and 0.64 states per eV and atom, with root-mean-square velocities of 7.31 and 4.27 × 10⁵ m/s. With one relaxation time, the current's spin polarisation is 4%, in favour of the majority spin.", "The remaining notes are on the crystal's structure and ground state.", "The magnetic order is undecided, since the lowest states are too close to rank with confidence."]}, "run_times": {"this_property": ["r²SCAN single point with band energies, 6 runs (4 atoms, 3,456 k-points, spin-polarised): from 13 s (bands at 140 k-points) to 17 s (bands at 320 k-points) on 16 vCPUs (AMD EPYC), summing to 88 s.", "BoltzTraP2, band interpolation and Boltzmann transport, 3 runs (4 atoms, 18 bands): from 24 s (140 irreducible k-points) to 35 s (1,064 irreducible k-points) on 4 vCPUs (AMD EPYC), summing to 93 s.", "Together these used 30 vCPU-minutes."]}}